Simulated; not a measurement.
{"molecule": "SiH3(OCH2CF3)", "what": "The cross section and rate for the ionisation of (2,2,2-trifluoroethoxy)silane by electrons, with its polarisability, in the gas", "formula": "C2H5F3OSi", "ligands": {"OCH2CF3": "2,2,2-trifluoroethoxo"}, "about": "Each species is calculated as one molecule in vacuum, in its lowest form found. Molecules are chosen to fill series, and some have never been made.", "series": ["The ions of Si(OCH2CF3)X3, in the gas", "The ions of SiH3X, in the gas"], "method": {"structure": "The lowest form found of the neutral, a singlet, from starts that the learned potential OrbMol-v2 proposed. It was relaxed in ωB97X-D3(BJ), in PySCF.", "cross_section": "The binary-encounter-Bethe (BEB) model of Kim and Rudd (Phys. Rev. A 50, 3954), a formula with no fitted constant, on the binding and kinetic energies of Hartree–Fock orbitals from PySCF 2.15.1. Those are in def2-TZVP. The level with the largest share (90%) of the orbital that ωB97X-D3(BJ)'s ion lacks is moved to ωB97M-V's vertical ionisation energy, as is any that lies above that, and the others keep Hartree–Fock's energies, which are often too deep. The rates depend strongly on those levels, so they're rougher than the peak. It's the total over all the ions that a collision gives, but leaves out excitation followed by autoionisation. Orbitals of like energies are listed together. Atoms beyond Ne have that basis uncontracted, and SBKJC core potentials, after Huo and Kim (Chem. Phys. Lett. 319, 576). Ionisation from those cores is left out.", "on_G₀W₀'s_levels": "The same sum, on ωB97X-D3(BJ)'s orbitals in that basis, with their binding energies from PySCF's G₀W₀ (density-fitted, by analytic continuation), and with no level moved. Each estimates a band of the photoelectron spectrum, without spin–orbit coupling, though beyond about 20 eV a real band often breaks up into satellites. Levels that DFT puts deeper than 40 eV only keep DFT's energies, and are marked so. A level's make-up is Löwdin's, in the free atoms' orbitals.", "dipole_and_polarisability": "ωB97M-V without its VV10 term, in PySCF, with all electrons in x2c-TZVPPall and diffuse functions. The polarisability is the electronic part alone, from the dipole in small static fields."}, "checks_against_measurements": ["On 13 measured peak cross sections of main-group molecules (etchants, CO2 and halides of Si, Ga, Ge and Sn), BEB on Hartree–Fock's levels is off by a mean of 1.54 Å² (20.6%), and it misses the limits that were set beforehand (20% in values, 50% in their differences, and 85% of those with the right sign). Its mean signed error is -9.8%, and its largest is 3.71 Å². Its differences between related molecules are 38% off, and 10 of the 11 that are clearly not zero have the right sign. On those 13, BEB on G₀W₀'s levels is off by 22.7%, and misses the limits too. On 7 more (alcohols, oxides of nitrogen and C2H2), which are too few to judge, the two are off by 12.5% and 20.6%, or 16.1% and 19.5% with a rough value for SiMe4.", "The rates, and the cross sections away from the peak, aren't checked.", "On 240 measured photoelectron bands up to 20 eV, of 50 small closed-shell molecules with no metal (matched in order), G₀W₀ is off by a mean of 0.24 eV (1.6%) and at most 1.0 eV, which passes the limit of 3% that was set beforehand. On 58 measured first bands of closed shells, many with heavy atoms, G₀W₀ is off by a mean of 0.15 eV (1.3%) and at most 0.5 eV, which passes the limit of 3% that was set beforehand. Radicals' aren't checked.", "On 16 measured polarisabilities (of hydrides, halides, three metallocenes and OsO4), ωB97M-V is off by a mean of 0.31 Å³ (3.6%), which passes the limit of 6% that was set beforehand, as do its trends. It had no case like this one, so this counts as unchecked."], "vertical_ionisation_energy_eV": {"ωB97M-V": 11.13, "PBE0-D3(BJ)": 10.83, "r²SCAN-D4": 10.57, "B2GP-PLYP-D3(BJ)": 11.3, "CCSD(T)": 11.36}, "Hartree–Fock_orbitals_[binding_eV,kinetic_eV,electrons]": [[12.5, 37.8, 2, "moved to the ionisation energy"], [13.1, 27.8, 2], [14.3, 39.8, 4], [16.9, 59.9, 2], [17.3, 46.1, 2], [17.7, 58.4, 2], [17.8, 94.4, 2], [18.3, 80.0, 4], [19.5, 79.3, 4], [20.3, 41.1, 2], [22.0, 54.6, 2], [22.6, 73.2, 4], [25.2, 68.4, 2], [28.7, 57.2, 2], [37.8, 68.5, 2], [44.6, 105.1, 4], [47.1, 91.2, 2], [310.7, 436.2, 4], [560.0, 794.3, 2], [716.8, 1013.3, 6]], "BEB_cross_section_Å²": {"12 eV": 0.0803, "15 eV": 0.573, "20 eV": 2.12, "30 eV": 5.66, "50 eV": 9.37, "70 eV": 10.7, "100 eV": 11.1, "200 eV": 9.69, "500 eV": 6.14, "1000 eV": 3.84}, "its_peak": {"eV": 97, "Å²": 11.1}, "BEB_rate_coefficient_for_Maxwellian_electrons_m³_per_s": {"kT = 2 eV": {"value": 8.5e-17, "with_the_methods'_highest_and_lowest_ionisation_energies": [7.8e-17, 1.1e-16]}, "kT = 3 eV": {"value": 9.3e-16, "with_the_methods'_highest_and_lowest_ionisation_energies": [8.9e-16, 1.1e-15]}, "kT = 5 eV": {"value": 8.1e-15, "with_the_methods'_highest_and_lowest_ionisation_energies": [7.9e-15, 8.6e-15]}, "kT = 10 eV": {"value": 5.5e-14, "with_the_methods'_highest_and_lowest_ionisation_energies": [5.4e-14, 5.7e-14]}}, "on_G₀W₀'s_levels": {"G₀W₀_levels_[binding_eV,kinetic_eV,electrons,make-up]": [[11.6, 49.1, 2, "49% O 2p, 31% H 1s"], [12.3, 41.8, 2, "44% O 2p, 37% H 1s"], [13.4, 31.7, 4, "38% H 1s, 26% Si 3p"], [15.2, 72.5, 2, "56% F 2p, 23% O 2p"], [15.4, 95.9, 2, "99% F 2p"], [15.7, 84.3, 4, "82% F 2p"], [16.5, 61.8, 2, "47% F 2p"], [16.9, 70.3, 4, "72% F 2p"], [17.2, 52.9, 2, "37% F 2p, 28% C 2p"], [18.6, 41.0, 2, "24% H 1s, 23% C 2p"], [19.9, 50.9, 2, "35% F 2p, 24% C 2p"], [20.5, 65.9, 2, "56% F 2p"], [20.5, 74.3, 2, "70% F 2p"], [22.7, 72.2, 2, "47% F 2p"], [25.3, 57.4, 2, "33% C 2s"], [32.3, 68.6, 2, "63% O 2s"], [38.4, 105.5, 4, "82% F 2s"], [41.3, 89.4, 2, "68% F 2s, 20% C 2s"], [284.3, 435.7, 4, "100% C 1s", "DFT's"], [523.5, 793.8, 2, "100% O 1s", "DFT's"], [674.9, 1012.8, 6, "100% F 1s", "DFT's"]], "BEB_cross_section_Å²": {"12 eV": 0.0313, "15 eV": 0.657, "20 eV": 2.73, "30 eV": 6.82, "50 eV": 10.9, "70 eV": 12.3, "100 eV": 12.6, "200 eV": 10.9, "500 eV": 6.86, "1000 eV": 4.28}, "its_peak": {"eV": 94, "Å²": 12.7}, "BEB_rate_coefficient_for_Maxwellian_electrons_m³_per_s": {"kT = 2 eV": 9.5e-17, "kT = 3 eV": 1.1e-15, "kT = 5 eV": 9.9e-15, "kT = 10 eV": 6.6e-14}, "agreement": "Its first level, at 11.55 eV, is 4% above ωB97M-V's vertical ionisation energy. Its peak is 14% above that on Hartree–Fock's levels, and its rate at kT = 3 eV is 20% above theirs."}, "in_ωB97M-V": {"dipole_moment_D": 1.8, "mean_polarisability_Å³": 8.67}, "atoms_in_ωB97X-D3(BJ)_Å": "Si 0.000 0.000 0.000; H 0.890 0.740 -0.923; H 0.769 -0.430 1.196; H -1.142 0.855 0.388; F 0.520 -2.598 -2.989; C 0.987 -2.787 -1.748; F 1.990 -1.908 -1.556; F 1.510 -4.024 -1.686; C -0.095 -2.624 -0.691; O -0.651 -1.344 -0.720; H -0.875 -3.360 -0.902; H 0.364 -2.859 0.277", "run_times": ["ωB97X-D3(BJ) relaxations of a neutral species, with its vibrations, and its single points in four functionals and with spin–orbit coupling, and its ions at that structure, its Hartree–Fock orbitals and its dipole in small fields, in PySCF (12 atoms): 715 s on 8 vCPUs (AMD EPYC).", "ωB97X-D3(BJ) single points of a neutral and its cation, with the neutral's Hartree–Fock orbitals and G0W0 levels, in PySCF (12 atoms): 97 s on 4 vCPUs (Intel Xeon)."]}